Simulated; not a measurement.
{"formula": "CsNp(SO4)2", "space_group": "P2_1/c", "property": "Mössbauer parameters", "of": {"nucleus": "237Np"}, "method": {"name": "r²SCAN", "program": "dft", "known_error": "In our tests its isomer shifts missed 6 measured ones by 6 mm/s on average, of a range of 92."}, "notes": ["The parameters are for atoms at rest. They are calculated with harder PAW data than usual. Velocities are for the γ ray of 59.54 keV. They are calculated without the U, on the structure and in the magnetic order that r²SCAN+U gave. The coupling is eQVzz, for the ground level's tabulated quadrupole moment Q of +3886 mb (Stone, IAEA, INDC(NDS)-0833, 2021).", "The isomer shift is against NpAl₂, from the density at the nucleus by a straight line that is fitted to the measured shifts of 6 sites. So few sites, of which only one is in a metal, make the known error itself unsure. The one of Np(VI) was missed by 16 mm/s when it was left out of the fit. We haven't compared this nucleus's calculated couplings with measured ones.", "Spin–orbit coupling is left out, which can move the gradients at and beside Np. In our tests it moved some heavy elements' by next to nothing, and Bi's in Bi₂Se₃ by over half.", "The gradients are those of the magnetic state, whose order, uneven filling of the orbitals or slight distortion can give a site a gradient or an asymmetry that the structure's symmetry forbids.", "The line was fitted to shifts from −57 to +35 mm/s, so one outside that range may be further off.", "The remaining notes are on the crystal's structure and ground state.", "The ground state's moments on neptunium are the spins alone, without the orbital moments that spin–orbit coupling brings. The real moments on neptunium, and their order, may be quite different, or they may vanish.", "With spin–orbit coupling a gap in r²SCAN+U is usually too narrow, so it needn't be nearer the real one than the gap without.", "r²SCAN+U can choose the wrong magnetic order, or give one to a crystal that really has none."], "caution": "The crystal's structure or ground state is in some doubt; see the notes after the results.", "structure": {"cell": {"a": 5.439, "b": 14.623, "c": 10.706, "beta": 119.33}, "sites": [["Cs", "4e", 0.1703, 0.259, 0.4233], ["Np", "4e", 0.4233, 0.0004, 0.7324], ["S", "4e", 0.1512, 0.5794, 0.4091], ["S", "4e", 0.1868, 0.5964, 0.9223], ["O", "4e", 0.1016, 0.1356, 0.6536], ["O", "4e", 0.1608, 0.005, 0.4311], ["O", "4e", 0.1546, 0.0979, 0.1561], ["O", "4e", 0.2015, 0.0183, 0.8915], ["O", "4e", 0.2735, 0.6326, 0.3344], ["O", "4e", 0.2886, 0.6043, 0.5626], ["O", "4e", 0.3386, 0.6326, 0.0704], ["O", "4e", 0.3415, 0.6182, 0.8452]], "relaxed_in": "r²SCAN+U (U = 1 eV on Np)", "starting_structure": "a measured one from the Crystallography Open Database"}, "values": {"sites": {"Np": {"isomer_shift_mm_per_s": 38, "quadrupole_coupling_mm_per_s": null}}}, "ground_state": {"method": "r²SCAN+U", "program": "dft", "energy_above_hull_meV_per_atom": 0, "magnetic_order": "ferromagnetic", "kind_of_order_is_decided_in_this_method": false}, "notes_on_the_results": {"notes": ["At Np the calculation gives a quadrupole coupling eQVzz of −51.96 mm/s, from Vzz = −26.6 at 49° to its shortest bond (to O) and η = 0.27, with Vzz in 10²¹ V/m².", "No quadrupole coupling is given as a value, since the f shell may be partly filled, and this calculation can't be relied on for which of its orbitals are filled.", "No hyperfine field is given, since at Np it usually comes mostly from the 5f electrons' orbital moment, which needs spin–orbit coupling.", "The remaining notes are on the crystal's structure and ground state.", "The magnetic order is undecided, since the lowest states are too close to rank with confidence.", "The electrons with a U may settle in several states, and this is the lowest that a search found in this cell.", "The ground state's band edges weren't searched for again with spin–orbit coupling, so its gap with that may be too wide."]}, "run_times": {"this_property": ["r²SCAN single point, 2 runs (48 atoms, spin-polarised): 70 s (16 k-points) and 2.2 min (56 k-points) on 16 vCPUs (AMD EPYC).", "r²SCAN single point with electric field gradients (48 atoms, 56 k-points, spin-polarised, 800 eV cutoff): 6.9 min on 16 vCPUs (AMD EPYC).", "Together these used 2.7 vCPU-hours."]}}